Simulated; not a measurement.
{"formula": "Ti2Pt2SnGe", "space_group": "Pm", "property": "Bader charges", "method": {"name": "r²SCAN, with Bader's analysis of the density", "program": "our DFT code", "known_error": "In our tests on over 100 crystals, our DFT code's and VASP's mean charges of an element differed by 0.01 e in the median, and by about 0.3 e at most, in perchlorates, where our DFT code's match a calculation with all the electrons."}, "notes": ["Sites are numbered by element in the order of the structure's list, and are given only where an element's atoms differ by 0.05 e or more.", "A Bader charge is not an oxidation state: in a salt it's usually smaller, and in an alloy it also counts how the atoms share the space.", "Our own script averages the atoms' charges, and gives any maximum of the density on a bond between two like atoms of a non-metal or metalloid to those atoms.", "The values leave out spin–orbit coupling.", "The remaining notes are on the crystal's structure and ground state.", "In an intermetallic compound, boride, carbide or silicide of a transition metal, the gap in r²SCAN can be too wide as well as too narrow.", "With spin–orbit coupling a gap in r²SCAN is usually too narrow, so it needn't be nearer the real one than the gap without."], "caution": "The crystal's structure or ground state is in some doubt; see the notes after the results.", "structure": {"cell": {"a": 10.514, "b": 4.29, "c": 10.526, "beta": 109.48}, "sites": [["Ti", "1a", 0, 0, 0], ["Ti", "1a", 0.2435, 0, 0.7521], ["Ti", "1a", 0.4926, 0, 0.4881], ["Ti", "1a", 0.7494, 0, 0.2471], ["Ti", "1b", 0.1206, 0.5, 0.3655], ["Ti", "1b", 0.3693, 0.5, 0.1218], ["Ti", "1b", 0.6267, 0.5, 0.8766], ["Ti", "1b", 0.8681, 0.5, 0.6213], ["Pt", "1a", 0.2421, 0, 0.9986], ["Pt", "1a", 0.4968, 0, 0.7473], ["Pt", "1a", 0.738, 0, 0.4892], ["Pt", "1a", 0.9986, 0, 0.2421], ["Pt", "1b", 0.1192, 0.5, 0.6302], ["Pt", "1b", 0.3688, 0.5, 0.3628], ["Pt", "1b", 0.6299, 0.5, 0.129], ["Pt", "1b", 0.8788, 0.5, 0.8791], ["Sn", "1a", 0.4973, 0, 0.9994], ["Sn", "1a", 0.7478, 0, 0.7465], ["Sn", "1a", 0.9956, 0, 0.496], ["Sn", "1b", 0.3692, 0.5, 0.6192], ["Ge", "1a", 0.2459, 0, 0.2451], ["Ge", "1b", 0.1215, 0.5, 0.8749], ["Ge", "1b", 0.6198, 0.5, 0.3696], ["Ge", "1b", 0.8741, 0.5, 0.1229]], "relaxed_in": "r²SCAN", "starting_structure": "a calculated one from the Open Quantum Materials Database"}, "values": {"mean_charges_e": {"Ti": 1.56, "Pt": -1.77, "Sn": 0.33, "Ge": 0.08}, "charges_of_unlike_sites_e": {"Pt1": -1.71, "Pt2": -1.91, "Pt3": -1.77, "Pt4": -1.7, "Pt5": -1.83, "Pt6": -1.7, "Pt7": -1.77, "Pt8": -1.77}, "mean_basin_volumes_Å3": {"Ti": 10.7, "Pt": 25.6, "Sn": 21.1, "Ge": 18.2}}, "ground_state": {"method": "r²SCAN", "program": "our DFT code", "energy_above_hull_meV_per_atom": 16, "magnetic_order": "none"}, "notes_on_the_results": {"notes": ["The remaining notes are on the crystal's structure and ground state.", "The ground state's band edges weren't searched for again with spin–orbit coupling, so its gap with that may be too wide."]}, "run_times": {"this_property": ["Our DFT code, r²SCAN single point with Bader charges (24 atoms, 84 k-points): 42 s on 16 vCPUs (AMD EPYC)."]}}